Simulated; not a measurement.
{"formula": "LaPO4", "space_group": "I4_1/a", "property": "relaxed structure and formation energy", "method": {"name": "r²SCAN", "program": "dft", "known_error": "On oxides and halides in our tests, it missed measured formation enthalpies by 0.07 eV per atom and volumes by 1% on average. Its competing phases and elements may have used any of our builds. Put on one zero, their energies agreed within 0.13 meV per atom in nine of ten, but about one magnetic run in fifty ended in another state."}, "notes": ["A learned potential took the relaxation's first steps, and DFT finished it. No distortion of lower symmetry was looked for, except any that an order of spins or orbitals brings, so the crystal may be unstable against one.", "The hull is built from a list of measured and predicted phases of these elements, in the same method. Most of those were relaxed by a learned potential and then loosely by DFT, which in a few left the potential's cell as it was.", "The formation energy is relative to double hcp La, black P (measured enthalpies usually start from red P or else from white P, which lies higher) and O₂ molecules.", "The gap in r²SCAN is typically 20 to 30% too narrow, by our tests."], "caution": "Some of these results are doubtful; see the notes after them.", "structure": {"origin_choice": 2, "cell": {"a": 4.995, "c": 11.901}, "sites": [["La", "4a", 0, 0.25, 0.125], ["P", "4b", 0, 0.25, 0.625], ["O", "16f", 0.1016, 0.0125, 0.6964]], "relaxed_in": "r²SCAN", "before_relaxation": {"source": "a calculated one from the Open Quantum Materials Database", "space_group": "I4_1/a", "origin_choice": 2, "cell": {"a": 4.98, "c": 11.703}, "sites": [["La", "4a", 0, 0.25, 0.125], ["P", "4b", 0, 0.25, 0.625], ["O", "16f", 0.1058, 0.0124, 0.6979]]}}, "values": {"formation_energy_eV_per_atom": -3.239, "energy_above_hull_meV_per_atom": 59, "cohesive_energy_eV_per_atom": 6.35, "band_gap_eV": 5.03, "gap_is_direct": false, "least_direct_gap_eV": 5.05, "density_g_per_cm3": 5.23, "volume_Å3_per_atom": 12.37, "magnetic_order": "none", "dimensions_of_bonding": 3, "is_polar": false, "nearest_neighbours_Å": {"P–O": 1.54, "La–O": 2.53}, "neighbours": {"La": "8 O (4 at 2.53 and 4 at 2.55 Å) [LaO₈ triangular dodecahedron; 4 more O at 3.39 Å]", "P": "4 O at 1.54 Å", "O": "1 P at 1.54 Å and 2 La at 2.53 and 2.55 Å"}, "shortest_distances_of_other_pairs_Å": {"La–La": 3.88}, "lowest_mixture_of_other_formulas": [{"formula": "La2P4O13", "space_group": "C2/c", "share_of_atoms": 0.633, "formation_energy_eV_per_atom": -2.899, "structure_is_from": "the Materials Project"}, {"formula": "La3O3(PO4)", "space_group": "C2/m", "share_of_atoms": 0.367, "formation_energy_eV_per_atom": -3.499, "structure_is_from": "the Materials Project"}], "energy_above_that_mixture_meV_per_atom": -120}, "measured": ["Measured on LaPO4 (P21/c): band gap 8.7 eV.", "Measured on LaPO4 (monazite, P21/c): density 5.08 g/cm³ (calculated from cell).", "Measured on LaPO4 (P21/c): formation enthalpy -3.445 eV/atom (powder, 298 K, oxide melt solution calorimetry).", "Measured on LaPO4 (P21/c): formation enthalpy -1994 kJ/mol (powder, 298 K, oxide melt solution calorimetry).", "Measured on LaPO4 (P21/c): formation enthalpy -1994 kJ/mol, or -3.445 eV/atom (powder, 298 K, oxide melt solution calorimetry).", "Measured on LaPO4 (P21/c): volume 12.74 Å³/atom (diffraction).", "Measured on LaPO4 (P21/c): volume 12.66 Å³/atom (diffraction)."], "notes_on_the_results": {"notes": ["Through its 8 O, La shares edges with 4 La, and corners with 8 P. Through its 4 O, P shares corners with 8 La.", "The crystal lies 59 meV per atom above another structure of this formula, a measured one (COD 9001647) in space group P2_1/c. That structure has a formation energy of −3.298 eV per atom and 12.9 Å³ per atom, and is listed with 24 atoms in its primitive cell. On its own mesh of k-points, that structure's gap is 5.4 eV in r²SCAN.", "No moments survive from a start with parallel spins.", "The band gap is indirect, from a point near k = (0.27, 0.09, 0.02) to a point near k = (0.51, 0.14, 0). The least direct gap lies at a point near k = (0.28, 0.09, 0.02). Here k is in the reciprocal axes of the conventional cell."]}, "run_times": {"relaxation_and_ground_state": ["The learned potential PET-MAD, first guess at the structure, which DFT may not use (12 atoms): 22 s on 4 vCPUs (Intel Xeon).", "r²SCAN single point, 2 runs (12 atoms): 13 s (256 k-points) and 15 s (75 k-points, spin-polarised) on 4 vCPUs (Intel Xeon).", "r²SCAN relaxation (12 atoms, 75 k-points, 6 steps): 18 s on 4 vCPUs (Intel Xeon).", "r²SCAN single point with band energies, 3 runs (12 atoms, 75 k-points): from 8 s (bands at 26 k-points) to 13 s (bands at 82 k-points) on 4 vCPUs (Intel Xeon), summing to 32 s.", "Together these used 6.7 vCPU-minutes."]}}